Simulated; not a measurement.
{"formula": "GeSb4Se4", "space_group": "P-3m1", "property": "Bader charges", "method": {"name": "r²SCAN+rVV10, with Bader's analysis of the density", "program": "our DFT code", "known_error": "In our tests on over 100 crystals, our DFT code's and VASP's mean charges of an element differed by 0.01 e in the median, and by about 0.3 e at most, in perchlorates, where our DFT code's match a calculation with all the electrons."}, "notes": ["Sites are numbered by element in the order of the structure's list, and are given only where an element's atoms differ by 0.05 e or more.", "A Bader charge is not an oxidation state: in a salt it's usually smaller, and in an alloy it also counts how the atoms share the space.", "Our own script averages the atoms' charges, and gives any maximum of the density on a bond between two like atoms of a non-metal or metalloid to those atoms.", "Electrons between the atoms, as in an electride, count as an atom's unless the density has a maximum there.", "The values leave out spin–orbit coupling.", "The remaining notes are on the crystal's structure and ground state.", "The ground state's two gaps alone don't show whether spin–orbit coupling has inverted the bands."], "caution": "The crystal's structure or ground state is in some doubt; see the notes after the results.", "structure": {"cell": {"a": 4.074, "c": 17.023}, "sites": [["Ge", "1a", 0, 0, 0], ["Sb", "2d", "1/3", "2/3", 0.2009], ["Sb", "2d", "1/3", "2/3", 0.5474], ["Se", "2c", 0, 0, 0.2906], ["Se", "2d", "1/3", "2/3", 0.9084]], "relaxed_in": "r²SCAN+rVV10", "starting_structure": "a calculated one, made by putting other elements into a structure from the Materials Project or the Crystallography Open Database and relaxing it with the learned potential PET-OMat"}, "values": {"mean_charges_e": {"Ge": 0.71, "Sb": 0.51, "Se": -0.68}, "charges_of_unlike_sites_e": {"Sb1": 0.95, "Sb2": 0.06, "Se1": -0.63, "Se2": -0.74}, "mean_basin_volumes_Å3": {"Ge": 18.4, "Sb": 27.6, "Se": 28.9}}, "ground_state": {"method": "r²SCAN+rVV10", "program": "our DFT code", "energy_above_hull_meV_per_atom": 36, "magnetic_order": "none"}, "notes_on_the_results": {"notes": ["The remaining notes are on the crystal's structure and ground state.", "The ground state's bands, in r²SCAN+rVV10, touch or overlap only slightly, and that functional can close a real gap."]}, "run_times": {"this_property": ["Our DFT code, r²SCAN+rVV10 single point with Bader charges (9 atoms, 441 k-points): 10 s on 16 vCPUs (AMD EPYC)."]}}